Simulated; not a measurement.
{"formula": "TlSbS2", "space_group": "P-1", "property": "the electronic and static permittivities, Born charges and optical vibrations at Γ", "method": {"name": "the dielectric response, starting from the crystal as relaxed in PBE+D3", "program": "our DFT code", "run_in": "PBE+D3", "as_run": ["Our DFT code calculated the response to a field and the vibrations at Γ by perturbation theory in PBE+D3, for the relaxed crystal."], "by_quantity": ["birefringence: PBE+D3, of the electrons alone, at long wavelengths; in size", "refractive index: PBE+D3, of the electrons alone, at long wavelengths"], "in_general": "Perturbation theory gives the electronic permittivity and, except in most magnets, the Born charges. Where it can't take the ground state's functional, another stands in. Harmonic vibrations give the ions' part. Against measurements, r²SCAN's electronic permittivity was typically 5% off (HSE06's 2%), at worst 31% high or 66% low, and the top frequency 3%. Across 120 crystals, r²SCAN's static permittivity was typically 4% off below 20, and 21% above. Our DFT code gives the electrons' response and force constants. A repeat uses VASP. Our own scripts take slopes where runs give only forces or Berry phases, impose symmetry and sum rules, find the modes, and apply Gonze and Lee's formulas.", "caveats": ["In our tests r²SCAN's ε∞ was 7% above measurement in GaAs, but 29% in Cu₂O, whose band edge has d states."]}, "notes": ["Our DFT code calculated the response to a field and the vibrations at Γ by perturbation theory in PBE+D3, for the relaxed crystal."], "caution": "Some of these results are doubtful; see the notes after them.", "values": {"electronic_permittivity": 11.12, "static_permittivity": 41.8, "refractive_index": 3.335, "birefringence": 0.604, "lowest_optical_vibration_at_Γ_in_cm⁻¹": 30, "highest_vibration_at_Γ_without_the_longitudinal_shift_in_cm⁻¹": 322, "highest_vibration_at_Γ_with_the_longitudinal_shift_in_cm⁻¹": 334}, "structure": {"cell": {"a": 6.097, "b": 6.321, "c": 11.758, "alpha": 102.3, "beta": 97.33, "gamma": 104.65}, "sites": [["Tl", "2i", 0.0635, 0.3052, 0.1636], ["Tl", "2i", 0.3972, 0.7179, 0.5817], ["Sb", "2i", 0.1034, 0.2231, 0.658], ["Sb", "2i", 0.4549, 0.7824, 0.0901], ["S", "2i", 0.0846, 0.1827, 0.4061], ["S", "2i", 0.1359, 0.2263, 0.8843], ["S", "2i", 0.4815, 0.807, 0.8602], ["S", "2i", 0.4846, 0.7767, 0.3242]], "relaxed_in": "PBE+D3", "starting_structure": "a measured one from the Crystallography Open Database"}, "notes_on_the_results": {"notes": ["Electronic permittivity ε∞, with the ions held: principal values of 9.45, 10.38 and 13.53, with a mean of 11.12. Well below the gap and above the vibrations, the mean gives a refractive index of 3.335, and the birefringence is 0.604. In PBE+D3, whose gaps are usually too narrow, the least direct gap is only 1.14 eV, so the index and the figures that follow from it may be too large. In our tests r²SCAN's ε∞ was 7% above measurement in GaAs, but 29% in Cu₂O, whose band edge has d states.", "Born charges in e, as means over directions, with their range over an element's sites: Tl +2.27 to +2.29, Sb +3.47 to +3.70, S −3.14 to −2.84.", "Static permittivity, with the ions free and the cell held: principal values of 16.6, 20.9 and 88.0, with a mean of 41.8. Of the 30.7 that the ions add to the mean, 8.00 comes from the vibration at 112 cm⁻¹ (kinetic energy 60% S and 38% Sb), 5.15 from that at 32 cm⁻¹ (51% Tl, 38% Sb and 11% S) and 3.97 from that at 55 cm⁻¹ (45% Tl, 35% Sb and 20% S). The lowest vibration that adds 0.1 or more is at 31 cm⁻¹ (69% Tl, 18% Sb and 13% S), and adds 0.63. The polar vibrations' mean frequency, weighted by what each adds and taken over inverse squares, is 57 cm⁻¹.", "Optical vibrations at Γ, without the longitudinal shift, run from 30 to 322 cm⁻¹, and number 45. The lowest one's kinetic energy is 79% Tl, 11% Sb and 10% S, and the highest one's 81% S and 19% Sb. With the field that a long polar wave brings, the highest frequency in any direction is 334 cm⁻¹."], "on_the_method": {"caveats": ["In PBE+D3, whose gaps are usually too narrow, the least direct gap is only 1.14 eV, so the index and the figures that follow from it may be too large."]}}, "run_times": {"this_calculation": ["Our DFT code, PBE+D3 DFPT Γ-point phonons, permittivity and Born charges with their ground state (16 atoms, 64 k-points, 240-point k-mesh for the field's response in a reduced basis): 13 min on 16 vCPUs (AMD EPYC).", "Our DFT code, PBE+D3 DFPT Γ-point phonons with their ground state (16 atoms, 224 k-points): 22 min on 16 vCPUs (AMD EPYC).", "Together these used 9.4 vCPU-hours."]}}